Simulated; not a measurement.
{"formula": "Ba2La2NiTe2O12", "space_group": "R-3", "property": "dielectric response", "method": {"name": "r²SCAN+U (U = 2.4 eV on Ni) finite displacements for the vibrations and the Born charges, by forces and Berry phases, and HSE06 perturbation theory for the electronic permittivity, at 0 K, in its magnetic order and averaged over that order's domains", "program": "dft", "known_error": "In our tests of this method on magnetic insulators in which HSE06 gave a value, most of them with a U, the electronic permittivity was typically 5% from the measured one (12 crystals, whose mean errors reached 10%), and the static one typically 7% (15, many measured at room temperature, whose mean errors reached 21%)."}, "notes": ["The indices and the reflectance, at normal incidence, hold well below the gap and above the vibrations, and the polarisability is by Clausius and Mossotti's relation. A single permittivity is a mean over directions, and the single index and the reflectance follow from the mean electronic permittivity. The principal indices are listed lowest first, and the birefringence is their spread.", "Tensors have x along a and y in the plane of a and b, and a Born tensor is that of the atom at its site's listed position, with a row for each direction of the field. An element's sites are numbered in the structure's order.", "The listed frequencies are harmonic, at Γ and transverse, with each degenerate set given once. Stability away from Γ wasn't calculated.", "The values leave out spin–orbit coupling.", "The remaining notes are on the crystal's structure and ground state.", "In our tests on oxides of divalent Mn or Ni, the gap in r²SCAN with a U was mostly too narrow, by up to 1.8 eV.", "r²SCAN+U can choose the wrong magnetic order, or give one to a crystal that really has none."], "caution": "Some of these results are doubtful; see the notes after them.", "values": {"static_permittivity": 16.5, "electronic_permittivity": 3.96, "ionic_permittivity": 12.5, "refractive_index": 1.99, "principal_refractive_indices": [1.939, 2.015, 2.015], "birefringence": 0.076, "reflectance_below_the_gap": 0.11, "electronic_polarisability_Å3_per_formula_unit": 30.8, "static_permittivity_tensor": [[15.6, 0, 0], [0, 15.6, 0], [0, 0, 18.2]], "electronic_permittivity_tensor": [[4.06, 0, 0], [0, 4.06, 0], [0, 0, 3.76]], "born_charges_e": [{"site": "Ba", "mean": 2.98, "tensor": [[2.92, -0.03, 0], [0.03, 2.92, 0], [0, 0, 3.11]]}, {"site": "La", "mean": 4.04, "tensor": [[4.26, -0.1, 0], [0.1, 4.26, 0], [0, 0, 3.6]]}, {"site": "Ni", "mean": 2.3, "tensor": [[2.61, 0.1, 0], [-0.1, 2.61, 0], [0, 0, 1.69]]}, {"site": "Te", "mean": 4.89, "tensor": [[5.06, 0.03, 0], [-0.03, 5.06, 0], [0, 0, 4.55]]}, {"site": "O1", "mean": -2.15, "tensor": [[-2.35, -0.21, 0.27], [-0.21, -1.99, 0], [0.43, 0, -2.11]]}, {"site": "O2", "mean": -2.21, "tensor": [[-2.59, 0.02, 0.43], [-0.02, -2.1, 0.25], [0.33, 0.19, -1.93]]}], "infrared_active_frequencies_cm-1": [94, 99, 147, 157, 178, 213, 231, 235, 292, 328, 362, 368, 412, 450, 587, 615, 658, 712], "permittivity_that_each_adds": [0.53, 3.28, 0.13, 2.25, 1.46, 0.24, 0.11, 1.01, 0.01, 0.09, 0.73, 1.96, 0.1, 0.0, 0.05, 0.21, 0.35, 0.02], "other_optical_frequencies_cm-1": [90, 91, 116, 123, 144, 167, 178, 203, 291, 315, 380, 399, 430, 473, 540, 651, 704, 720], "highest_polar_longitudinal_frequency_cm-1": 729}, "structure": {"cell": {"a": 5.701, "c": 27.695}, "sites": [["Ba", "6c", 0, 0, 0.1361], ["La", "6c", 0, 0, 0.2896], ["Ni", "3a", 0, 0, 0], ["Te", "6c", 0, 0, 0.4147], ["O", "18f", -0.0033, 0.4607, 0.8846], ["O", "18f", 0.027, 0.5727, 0.296]], "relaxed_in": "r²SCAN+U (U = 2.4 eV on Ni)", "starting_structure": "a calculated one from the Open Quantum Materials Database"}, "ground_state": {"method": "r²SCAN+U", "program": "dft", "energy_above_hull_meV_per_atom": 0, "magnetic_order": "antiferromagnetic"}, "notes_on_the_results": {"notes": ["Perturbation theory here doesn't take r²SCAN with spin, so the electronic permittivity is HSE06's, on the same structure. The field's k-mesh was a little too coarse. So HSE06's response is corrected by half of the change that PBEsol+U shows from that mesh to a converged one, since HSE06's electronic permittivity changed by about that share in our tests. Uncorrected, the mean electronic permittivity is 3.93.", "Of the 12.5 that the ions add to the mean permittivity, 3.28 comes from the vibration at 99 cm⁻¹ (kinetic energy 67% Ba, 18% O and 13% Te), 2.25 from that at 157 cm⁻¹ (50% La, 31% O and 12% Te) and 1.96 from that at 368 cm⁻¹ (68% O and 32% Te). The lowest vibration that adds 0.1 or more is at 94 cm⁻¹ (62% Ba, 18% La and 13% O), and adds 0.53. The polar vibrations' mean frequency, weighted by what each adds and taken over inverse squares, is 146 cm⁻¹.", "The lowest optical vibration's kinetic energy is 39% La, 24% Ba, 24% Te and 13% O, and the highest one's 95% O.", "The structure's symmetry forbids piezoelectricity.", "For comparison, the crystal was relaxed again and calculated wholly in PBEsol, with a U of 6.2 eV on Ni. Its volume there is 1.4% smaller. That gives a mean electronic permittivity of 4.59 and a static one of 17.6, with the lowest vibration at 87 cm⁻¹. That relaxation, and any run in PBEsol with phonons or Berry phases, count in this record's times, but not in its values."]}, "run_times": {"this_property": ["r²SCAN+U finite-difference Γ-point phonons with their ground state (38 atoms, 16 k-points, spin-polarised): 2.1 h on 16 vCPUs (AMD EPYC).", "r²SCAN+U single point with Berry-phase polarisation, 58 runs (38 atoms, 36 k-points, spin-polarised): 3.0 to 7.6 min each on 16 vCPUs, summing to 4.8 h.", "HSE06 single point (38 atoms, 8 k-points, spin-polarised): 48 s on 16 vCPUs (AMD EPYC).", "HSE06 DFPT permittivity and Born charges with their ground state (38 atoms, 8 k-points, spin-polarised): 36 min on 32 vCPUs (AMD EPYC).", "PBEsol+U single point, 3 runs (38 atoms, spin-polarised): from 14 s (16 k-points) to 44 s (80 k-points) on 16 vCPUs (AMD EPYC), summing to 94 s.", "PBEsol+U single point with band energies, 4 runs (38 atoms, 80 k-points, spin-polarised): from 55 s (bands at 36 k-points) to 2.0 min (bands at 106 k-points) on 16 vCPUs (AMD EPYC), summing to 5.6 min.", "PBEsol+U DFPT permittivity and Born charges with their ground state (38 atoms, 8 k-points, spin-polarised): 4.1 min on 16 vCPUs (AMD EPYC).", "PBEsol+U DFPT permittivity and Born charges with their ground state (38 atoms, 16 k-points, 96-point k-mesh for the field's response in a reduced basis, spin-polarised): 11 min on 32 vCPUs (AMD EPYC).", "PBEsol+U relaxation (38 atoms, 16 k-points, spin-polarised, 7 steps): 29 s on 16 vCPUs (AMD EPYC).", "PBEsol+U DFPT Γ-point phonons, permittivity and Born charges with their ground state (38 atoms, 16 k-points, 96-point k-mesh for the field's response in a reduced basis, spin-polarised): 73 min on 32 vCPUs (Intel Xeon).", "Together these used 177 vCPU-hours."]}}